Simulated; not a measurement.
{"formula": "C16H15NO8", "space_group": "P-1", "property": "spin–orbit splittings at the band edges", "method": {"name": "r²SCAN with spin–orbit coupling", "program": "dft", "known_error": "In our tests on 11 semiconductors with no atom heavier than tellurium, r²SCAN's split-off energies were typically 5% under the measured ones (in Carrier and Wei, arXiv:cond-mat/0403409), while its gaps are usually too narrow, and its spin splittings have had only one test against measurement (Sakano et al., arXiv:1205.3005)."}, "notes": ["The bands, and so the gap, were made self-consistent with spin–orbit coupling, with no atom moved.", "The crystal has an inversion, which with time reversal keeps every level twofold, so no band's spins are split.", "Coordinates of k are in the reciprocal axes of the conventional cell.", "The remaining notes are on the crystal's structure and ground state.", "In a crystal of molecules, the gap in r²SCAN+rVV10 was typically 35 to 45% narrower than by G₀W₀ in our tests."], "values": {"r²SCAN_gap_without_the_coupling_eV": 2.32, "r²SCAN_gap_with_the_coupling_eV": 2.33, "valence_top_at": "near k = (0.5, 0.17, 0.5)", "conduction_bottom_at": "zone-boundary point k = (0, 0, 0.5)", "valence_spin_splitting_meV": 0, "valence_spin_splitting_coefficient_α_eV_Å": 0, "conduction_spin_splitting_meV": 0, "conduction_spin_splitting_coefficient_α_eV_Å": 0}, "structure": {"cell": {"a": 4.933, "b": 11.026, "c": 13.124, "alpha": 88.75, "beta": 83.2, "gamma": 80.17}, "sites": [["C", "2i", 0.0218, 0.3128, 0.4564], ["C", "2i", 0.063, 0.3482, 0.6332], ["C", "2i", 0.0819, 0.6263, 0.4516], ["C", "2i", 0.1159, 0.6656, 0.6385], ["C", "2i", 0.177, 0.2442, 0.0093], ["C", "2i", 0.1898, 0.7577, 0.1837], ["C", "2i", 0.2175, 0.6332, 0.2075], ["C", "2i", 0.2641, 0.2269, 0.4508], ["C", "2i", 0.3057, 0.2629, 0.6288], ["C", "2i", 0.3467, 0.932, 0.8082], ["C", "2i", 0.3372, 0.89, 0.4762], ["C", "2i", 0.3707, 0.4096, 0.9116], ["C", "2i", 0.3843, 0.799, 0.1123], ["C", "2i", 0.3931, 0.2844, 0.9345], ["C", "2i", 0.4048, 0.2014, 0.5364], ["C", "2i", 0.4347, 0.5478, 0.1588], ["H", "2i", 0.0371, 0.863, 0.7642], ["H", "2i", 0.0206, 0.823, 0.2213], ["H", "2i", 0.037, 0.9755, 0.4108], ["H", "2i", 0.0813, 0.1038, 0.0848], ["H", "2i", 0.1979, 0.4746, 0.9475], ["H", "2i", 0.2711, 0.5592, 0.4457], ["H", "2i", 0.2846, 0.389, 0.1963], ["H", "2i", 0.3439, 0.1799, 0.3793], ["H", "2i", 0.371, 0.9749, 0.8795], ["H", "2i", 0.361, 0.8956, 0.0928], ["H", "2i", 0.3839, 0.6305, 0.8576], ["H", "2i", 0.4287, 0.9837, 0.743], ["H", "2i", 0.416, 0.2452, 0.6958], ["H", "2i", 0.427, 0.5846, 0.7027], ["H", "2i", 0.4629, 0.838, 0.8059], ["O", "2i", 0.0122, 0.7184, 0.719], ["O", "2i", 0.0104, 0.6837, 0.944], ["O", "2i", 0.0353, 0.5845, 0.2783], ["O", "2i", 0.0569, 0.9322, 0.8064], ["O", "2i", 0.2062, 0.1231, 0.0217], ["O", "2i", 0.217, 0.9164, 0.393], ["O", "2i", 0.2461, 0.936, 0.5611], ["O", "2i", 0.35, 0.5882, 0.6306], ["N", "2i", 0.4653, 0.4231, 0.1895]], "relaxed_in": "r²SCAN+rVV10", "starting_structure": "a measured one from the Crystallography Open Database"}, "ground_state": {"method": "r²SCAN+rVV10", "program": "dft", "energy_above_hull_meV_per_atom": 192, "magnetic_order": "none"}, "notes_on_the_results": {"notes": ["Without the coupling, neither edge is a threefold level that lies clear of the other bands, so no split-off energy is given."]}, "run_times": {"this_property": ["r²SCAN single point, 2 runs (80 atoms): 13 s (16 k-points) and 60 s (64 k-points) on 16 vCPUs (Intel Xeon).", "r²SCAN single point with band energies, 3 runs (80 atoms, 16 k-points): from 16 s (bands at 15 k-points) to 51 s (bands at 73 k-points) on 16 vCPUs (Intel Xeon), summing to 1.9 min.", "r²SCAN+SOC single point with band energies (80 atoms, 16 k-points, with a search for the band edges over many further k-points): 42 s on 16 vCPUs (Intel Xeon).", "Together these used 61 vCPU-minutes."]}}